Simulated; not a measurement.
{"film": "CuAl2", "face": "θ-CuAl₂(101)", "precursor": "Cu(hfac)(vtms)", "co_reactants": ["Al(CH3)3"], "abbreviations": {"vtms": "vinyltrimethylsilane, SiC5H12", "Hhfac": "hexafluoroacetylacetone (enol), C5H2O2F6", "hfac": "hexafluoroacetylacetonate, C5HO2F6"}, "about": "A calculated cycle of thermal atomic layer deposition (ALD), in growth on one face of the film itself, so it says nothing of nucleation on another material. Its values are calculated, and use a measurement only where they say so. The precursor and the process may never have been tried, and volatility wasn't calculated. * marks an adsorbed species, (g) a gas and (s) a solid. Formulas show which atoms are joined, and no multiple bonds.", "caveat": "In rev-vdW-DF2's tests of this slab with Cl, CO and an adatom, a finer k-mesh than the energies' moved an energy of adsorption by up to 0.03 eV (2.5%), a wider cell (where the site was the same) by 0.01 eV (1.1%), and more held layers by 0.11 eV (10.4%), where the percentages are of those energies' mean size. By rev-vdW-DF2's static energies this ending would take up more Al even at the film's Al-poor limit, so a lone fragment here binds to a face that would probably be partly covered. The film is taken to be this form of the crystal, though it may grow in another, or be amorphous.", "series": ["Thermal ALD on θ-CuAl₂(101) with Al(CH3)3, in which the metal's precursor changes", "Thermal ALD on θ-CuAl₂(101) from Cu(hfac)(vtms), in which the co-reactant changes", "Thermal ALD from Cu(hfac)(vtms) and Al(CH3)3, in which the film or its face changes"], "conditions": "Cu(hfac)(vtms) at 10 Pa for 2 s, then Al(CH3)3 at 100 Pa for 10 s, each followed by 5 s in vacuum. Single Al(CH3)3 units are in equilibrium with larger molecules, which are taken to land as such units with no barrier.", "method": {"slab": "The slab was cut from the crystal at rev-vdW-DF2's lattice (a = 6.044, c = 4.870 Å), and is 6.3 Å thick, with its lowest 42% of atoms held and Al and Cu outermost. In rev-vdW-DF2 its surface energy is 20% above that of the lowest face that was tried, (001), at chemical potentials midway between those of the film's equilibria with its two neighbouring solids.", "dft": "Plane-wave PAW DFT in our DFT code. Each adsorbed fragment and each step was calculated alone on a slab about 11 to 14 Å wide. Learned potentials proposed poses and paths, and rev-vdW-DF2 gave the structures and the adsorbates' harmonic vibrations. r²SCAN+rVV10, optB88-vdW and RPBE are single points on those. optB88-vdW is close kin to rev-vdW-DF2, so their agreement shows little. RPBE has no dispersion, and can leave a molecule unbound on those structures, which acts as a false barrier to its landing, so its kinetics means little for bulky precursors.", "network": "The steps were listed by rule: the loss of each ligand, the scissions of small fragments, chosen transfers of H and of ligands, and the ways to volatile products. A step outside that list may be faster. A metal complex or silane that any of our cycles doses is taken only in the pose in which it lands, even where a step makes it on the face. Some have a form that is lower by 0.2 to about 2 eV, so such a step can be far too slow. A larger ligand breaks down only by the one or two routes that a rough search with the learned potential PET-MAD found easiest, and takes H in one order. That choice matters: for one Ru precursor, adding other cycles' carbon fragments cut the growth 7 to 600 times, and the precursor's own deposition thousands of times. The co-reactant by itself runs on all this cycle's steps, which depend on the precursor's ligands, so its own deposit, and whether growth counts as self-limited, can differ greatly between cycles on one face.", "rates": "Harmonic transition-state theory, on the adsorbates' own modes less a saddle's lowest, with those under 50 cm⁻¹ raised to that, and ideal gases with their full entropy. There's no tunnelling, and equivalent paths count once. Diffusion and a molecule's landing in its adsorbed state are assumed to have no barrier. An atom joins or leaves a solid, with no barrier, as a bare adatom. On a flat face a lone one usually lies well above the solid, so the last ligand may leave more easily at a real step or island. A metal atom can also do so with one of the face's O, as at a kink, and in a further run with one halogen. Either can give etching, which may or may not be real. Where DFT's layers of a compound film's own elements, or of Al or Zn, gather into islands, atoms also pass straight between those and the solids, which can speed etching as well as growth, though a step's values are a lone adatom's. Other atoms first have to leave theirs.", "simulation": "Our own mean-field rate equations, with 15 sites a nm² and nothing fitted to measurements, ran from the clean face for up to 100 cycles. Residues can go on building up for thousands, so even a growth that isn't marked as still changing may later fall, or stop. By-products never return, one with a metal, Si or B but no C or H leaves no faster than its vapour pressure in that functional allows (where it isn't also a reactant, and the calculated solids and 100 Pa of O2 can make it up; RPBE's is often many powers of ten above the others', and can give false etching), and the face keeps its structure. In a cycle, residues stay on top and block the face, and a solid that their chemical potentials favour is only noted. The precursor was also run by itself, on the steps that all its cycles on this face share, and once more with its metal's carbides, nitrides, oxides and phosphides free to grow and one atomic layer of the film within reach. Any carbon of its own can also become graphite, with no barrier, in a third such run, and in no other. In those three its own O, and its N except on a nitride, are crowded as its other fragments are. No other solid has a surface of its own, so the model can miss the growth of an oxide that ends a real window. The cycles ended sooner only where they repeated exactly, or were very slow to integrate. Any others are marked as still changing if their deposit varied by over 5% plus 0.005 atoms a nm² in the last 30, unless they swing. A swing's mean can depend on the time steps. The metal and each calculated compound of the film's two elements can grow, with no barrier to nucleation or to mixing, though a bare metal atom reaches a compound only through its pure solid, and one atomic layer of the earlier film can react in each cycle, or in the whole of a reactant's run by itself. Many windows rest on that depth. Bare foreign adatoms that are under 1e-20 a site name no solid, unless the face also holds islands of them, or bare carbon chains.", "crowding": "A fragment's binding weakens as in DFT's layers of it, or of one with the same two or more atoms other than H, and steeply beyond the densest, which a small cell can make too sharp for a large ligand. Any other, and NH3, is raised by the layer's spreading pressure times its van der Waals footprint, and if it's volatile by at most its binding. Any attraction in DFT's layers is left out, unless single atoms gather into islands. A gas with a calculated vapour pressure counts as volatile above 1e-4 Pa, a sharp switch that can itself start or stop the growth. Only this cycle's own layers lend their curves, so another cycle on this face may crowd the same fragment differently. A molecule that may lie on top of the layer takes almost no room, so one that evaporates slowly can pile up past a layer. A metal complex's saddle is raised as its reactants are, and any other by the mean of its two sides. There are no hydrogen bonds between unlike species, so NH3 and H2O are hindered too much. In 5678 of our rev-vdW-DF2 calculations of a fragment or a saddle in a layer of another, made after this rule was chosen, the mean rise was 0.52 eV, and 0.80 eV by this rule, whose mean error was 0.50 eV (77% of the rises' mean size). 40% of those layers were of O, CO, Cl or F, and 75% on pure metals. A full layer can jam, since a step's products need their whole size in it, which can give a false lack of growth. Growth can be very sensitive to those sizes: making one residue 7% smaller cut one cycle's a hundredfold, and giving fragments that differ only in H their own sizes, in place of one, moved some onsets by over 200 K, in several functionals alike. The model also assumes that H crowds only H, that bare metal atoms crowd only each other, that a co-reactant's own O, N, halogen, Si, B, Al or Zn species crowd only each other (but for O beside a halide or oxide precursor), and that all the rest crowd each other. In DFT's layers those groups do crowd each other. The assumption stands in for a real layer's defects and for reactions on top of it, so the groups' amounts can add up to more than a real face holds. One further run has a single group. Where a layer was calculated in two cells, and its lone fragment binds more strongly in the wider one than in the narrower, that gain is left out, as is any smaller repulsion."}, "checks_against_measurements": ["This model missed our pass mark against published processes (70% of each outcome right, and temperatures within 50 K, better than guessing their median and 75% in order). So did an earlier version, whose cases guided its changes. It ran at its own doses, on flat faces, and is fitted to no case, but wasn't built blind to any. Growth counted, self-limited or not, at any temperature that the paper tried, unless one foreign solid stayed favoured. The figures are rev-vdW-DF2's. Its new cases are too few for a pass. Of 6 processes that grew the metal, it grew it in 3, but all of those are just old cases with one more dose. In 6 that grew an oxide or a nitride, it grew no metal, but nothing else either. For 7 precursors, its temperatures of decomposition were a mean 219 K from the published ones (42% of the absolute temperature; +162 K with its sign), or 120 K (23%; +40 K) if their carbon can become graphite, against 85 K for guessing their median. Many of the published ones are only upper bounds, and one is disputed. On the old cases, which are no test of the changes, it grew the metal in 19 of the 24 that did (RPBE in 4, and rev-vdW-DF2 in 2 if every adsorbate crowds every other), and wrongly in 3 of the 11 that didn't. It was off by 78 K (16%; +58 K) in 18 lowest reported temperatures of growth, against 47 K for guessing, and by 267 K (50%; +255 K) in 8 of decomposition, or 126 K (24%; +37 K) with graphite, against 86 K. Temperatures outside 50 to 650 °C count as those ends, and without graphite 9 of the 15 precursors didn't decompose below 650 °C. Most of the processes that grew the metal burn the ligands of Ru, Rh or Ir, and none confirms the model's growth from a chloride, or of a silicide or an aluminide.", "The model also missed our pass mark on published processes for Co, Cu, Ni, Pt, W and four nitrides, with no silicide or aluminide among them. They were listed beforehand, but the model was then changed after runs on closely related cycles, and a few weren't calculated. In rev-vdW-DF2 it grew the metal in 13 of 15 that did (7 if every adsorbate crowds every other, and 4 in RPBE), though two of those were only a Cu precursor's own decomposition. The count stayed at 13 until more of nitrogen's steps were added, which made it 14, but that came after these results had been seen, so the gain is no test. It grew the metal in just 2 of 12 more that had been set aside as poorer tests. It grew a conducting nitride in 2 of 10 that did, and only from 450 °C. Of 28 that gave an oxide, another nitride or nothing, it wrongly grew the conductor in 11 (4 with that crowding), and nothing in 14. With O₂ or O₃ as the only co-reactant, all 12 processes of Co, Cu, Ni and W really gave oxides, but it gave the metal in 7. It was off by a mean 122 K (23% of the absolute temperature; +89 K with its sign) in 11 lowest reported temperatures of growth, most of all on the nitrides, against 79 K for guessing their median. In 11 temperatures of decomposition, many only bounds and none on Cu or Ni, it was off by 264 K (51%; +264 K), or 135 K (26%; +84 K) with graphite, against 66 K. Those figures count as 650 °C the 2 that didn't grow below that, and the 7 that didn't decompose (1 with graphite).", "Against the tabulated enthalpies of 26 whole reactions of 12 precursors (halides, carbonyls and RuO₄), for each molecule of precursor, the mean absolute error was 1.57 eV (47% of the mean size) in rev-vdW-DF2, 1.59 (47%) in r²SCAN+rVV10, 1.94 (57%) in optB88-vdW and 1.76 (52%) in RPBE. Every one was too far uphill in every method, so the methods' spread doesn't show this error. VASP repeated three of them in all but RPBE, and was a further 0.05 to 0.36 eV uphill (2% to 13% of the error). In rev-vdW-DF2, 93 differences between them of over 0.3 eV (5.1 on average) were 15% off, and 95% had the right sign. So rev-vdW-DF2 missed our pass mark (0.5 eV and 15%). For 3 that burn two precursors' ligands, the mean absolute error was 5.53 eV (8.9% of the mean size) in rev-vdW-DF2, 4.46 (7.1%) in r²SCAN+rVV10, 5.67 (9.1%) in optB88-vdW and 4.88 (7.8%) in RPBE. So rev-vdW-DF2 missed our pass mark (the same).", "Against 15 barriers of small molecules on Ru, Rh, Ir and NiAl, derived from measurements (three are those of functionals that match molecular beams, one of them RPBE), the mean absolute error was 0.41 eV (46% of the mean size) in rev-vdW-DF2, 0.50 (55%) in r²SCAN+rVV10, 0.35 (39%) in optB88-vdW and 0.16 (18%) in RPBE. On average rev-vdW-DF2 put the 7 from the gas 0.56 eV (77%) too low, the 5 splittings on the surface 0.29 eV (31%) too low and the 3 recombinations 0.28 eV (22%) too high. In rev-vdW-DF2, 29 differences between them of over 0.2 eV (0.87 on average) were 58% off, and 86% had the right sign. So rev-vdW-DF2 missed our pass mark (0.2 eV and 25%, with differences under 50% off and 85% right in sign). RPBE met it. Trends between faces are barely tested. No measured case had a halogen, a precursor or a large ligand, or was on Mo or a silicide.", "Against 9 binding energies of H, O and small molecules on Ru, Rh and Ir, derived from measurements, the mean absolute error was 0.33 eV (29% of the mean size) in rev-vdW-DF2, 0.49 (43%) in r²SCAN+rVV10, 0.33 (29%) in optB88-vdW and 0.29 (25%) in RPBE. In rev-vdW-DF2, all of them were too strong. RPBE's error is mostly that of NH₃ and two alkanes, which it binds too weakly or not at all. In rev-vdW-DF2, 7 differences between them of over 0.2 eV (0.61 on average) were 25% off, and 100% had the right sign. So rev-vdW-DF2 missed our pass mark (0.2 eV and 25%, with differences under 50% off and 85% right in sign). Trends between faces are barely tested. No measured case had a halogen, a precursor or a large ligand, or was on Mo or a compound."], "this_network": {"fragments": 104, "steps": {"with a saddle": 132, "with no saddle on their lowest proposed path": 3, "with an estimated top": 1, "dropped, since a fragment of theirs falls apart by itself": 1}, "layers": 17}, "how_steps_are_given": "Each functional's list is the reaction energy and the barrier (electronic, in eV), and log10 of the rate constant per second at 200, 300 and 400 °C. All are for the bare face, and count from reactants that lie apart, so crowding changes them. A rate is the constant times each reactant's coverage, and a landing's is for one site at its dose's pressure. The bonds and the prefactor are rev-vdW-DF2's, and the prefactor goes with the electronic barrier at 300 °C. The lists of fastest steps rank only scissions, chosen transfers and desorption, and not additions or most other reverse steps, which may be faster.", "cycle": {"simulation": "rev-vdW-DF2's at 400 °C", "outcome": "no growth of CuAl2, with solid C favoured; the co-reactant by itself, from the clean face, goes on depositing its own metal", "route": "A closed route for one unit of film, which doesn't run at any useful rate. It's pieced together from the commonest steps in any of that simulation's cycles, with a preference for taking up a co-reactant and for ordinary by-products.", "net": {"reaction": "Cu(hfac)(vtms)(g) + 2 Al(CH3)3(g) → CuAl2(s) + vtms(g) + 11/16 CF2CCHCCF(g) + 63/16 CH3F(g) + 2 CO(g) + 13/8 CH4(g)", "electronic energy, and free energy at 200, 300 and 400 °C with each gas at 1 bar, in eV": {"rev-vdW-DF2": [4.28, -0.12, -1.0, -1.86], "r²SCAN+rVV10": [5.0, 0.6, -0.28, -1.14], "optB88-vdW": [4.45, 0.05, -0.83, -1.68], "RPBE": [3.18, -1.22, -2.1, -2.96]}, "agreement": "The functionals agree on the sign at 300 °C, where they differ by up to 1.82 eV, or 173% of its mean size.", "by_other_methods": {"about": "Enthalpy at 298 K, partly from measurement. The gases and the solid's free atoms are in each method, in Gaussians, with rev-vdW-DF2's vibrations. The atoms condense by their elements' measured enthalpies of sublimation (CRC Handbook, 2000), and a compound forms from its elements in rev-vdW-DF2. It has no spin–orbit coupling, whose lowering of a heavy atom would put deposition further downhill. No rate or simulation uses it. Against the tabulated enthalpies of 12 reductions of gaseous halides and oxides by H₂, the mean absolute error was 0.46 eV (20% of the mean size) in ωB97M-V, 0.55 (23%) in ωB97M(2) and 0.35 (15%) in CCSD(T). So ωB97M-V missed our pass mark (0.5 eV and 15%). On the 26 reactions by which the slabs' methods were checked, the mean absolute error was 0.72 eV (21% of the mean size) in ωB97M-V, 0.85 (25%) in ωB97M(2) and 0.32 (9.4%) in CCSD(T). On the 3 that burn ligands, the mean absolute error was 1.68 eV (2.7% of the mean size) in ωB97M-V, 1.68 (2.7%) in ωB97M(2) and 0.32 (2.1%) in CCSD(T) (on the 1 that gave a value). No scored case had Rh or Ir.", "enthalpy_at_25_°C_eV": {"CCSD(T)": 4.12, "ωB97M-V": 4.21, "ωB97M(2)": 4.37}}}, "doses": [{"dose": "Cu(hfac)(vtms)", "sum": "2/7 CuAl2(s) + Cu(hfac)(vtms)(g) → 1/7 Cu9Al4(s) + vtms(g) + 11/16 CF2CCHCCF(g) + 5/16 CCCHCC* + 63/16 F* + 2 O*", "steps": [{"step": "Cu(hfac)(vtms)(g) → Cu(hfac)(vtms)*", "rev-vdW-DF2": [-2.15, 0.0, 3.6, 3.6, 3.5], "r²SCAN+rVV10": [-2.47, 0.0, 3.6, 3.6, 3.5], "optB88-vdW": [-2.48, 0.0, 3.6, 3.6, 3.5], "RPBE": [-0.21, 0.0, 0.0, -0.2, -0.4]}, {"step": "Cu(hfac)(vtms)* → Cu(vtms)* + hfac*", "rev-vdW-DF2": [-0.94, 0.07, 11.9, 12.1, 12.1], "r²SCAN+rVV10": [-1.11, 0.13, 11.2, 11.5, 11.7], "optB88-vdW": [-0.77, 0.06, 12.0, 12.1, 12.2], "RPBE": [-0.21, 0.0, 13.0, 13.1, 13.1], "bonds_at_the_saddle": "Cu–O 2.63 Å", "log10_prefactor": 12.6}, {"step": "hfac* → CF2C(O)CHC(CF3)O* + F*", "times": "5/16", "rev-vdW-DF2": [-1.23, 0.25, 10.7, 11.1, 11.4], "r²SCAN+rVV10": [-1.19, 0.29, 10.3, 10.8, 11.2], "optB88-vdW": [-1.32, 0.21, 11.2, 11.5, 11.8], "RPBE": [-1.88, 0.27, 10.5, 11.0, 11.3], "bonds_at_the_saddle": "C–F 1.96 Å", "log10_prefactor": 13.3}, {"step": "hfac* → CF3CCHC(CF3)O* + O*", "times": "11/16", "note": "In DFT further bonds parted beyond its top.", "rev-vdW-DF2": [-1.4, 0.42, 9.0, 9.7, 10.2], "r²SCAN+rVV10": [-1.34, 0.51, 8.0, 8.9, 9.5], "optB88-vdW": [-1.56, 0.36, 9.6, 10.2, 10.6], "RPBE": [-1.53, 0.56, 7.5, 8.5, 9.2], "bonds_at_the_saddle": "C–O 1.84 Å", "log10_prefactor": 13.4}, {"step": "CF2C(O)CHC(CF3)O* → CF3C(O)CHC(CF)O* + F*", "times": "5/16", "rev-vdW-DF2": [-2.23, 0.25, 9.6, 10.0, 10.2], "r²SCAN+rVV10": [-2.35, 0.23, 9.8, 10.1, 10.3], "optB88-vdW": [-2.3, 0.21, 10.0, 10.3, 10.4], "RPBE": [-2.09, 0.58, 6.1, 7.0, 7.7], "bonds_at_the_saddle": "C–F 1.57 Å", "log10_prefactor": 12.1}, {"step": "CF3CCHC(CF3)O* → CF3CCHC(CF2)O* + F*", "times": "11/16", "rev-vdW-DF2": [-1.3, 0.17, 10.9, 11.2, 11.4], "r²SCAN+rVV10": [-1.49, 0.16, 11.0, 11.3, 11.5], "optB88-vdW": [-1.41, 0.15, 11.1, 11.4, 11.5], "RPBE": [-0.88, 0.28, 9.7, 10.2, 10.6], "bonds_at_the_saddle": "C–F 1.60 Å", "log10_prefactor": 12.7}, {"step": "CF3CCHC(CF2)O* → CF2CCHC(CF2)O* + F*", "times": "11/16", "rev-vdW-DF2": [-1.23, 0.23, 10.1, 10.5, 10.8], "r²SCAN+rVV10": [-1.23, 0.2, 10.4, 10.7, 11.0], "optB88-vdW": [-1.29, 0.22, 10.2, 10.6, 10.9], "RPBE": [-1.52, 0.29, 9.5, 10.0, 10.4], "bonds_at_the_saddle": "C–F 1.62 Å", "log10_prefactor": 12.5}, {"step": "CF3C(O)CHC(CF)O* → CF2C(O)CHC(CF)O* + F*", "times": "5/16", "rev-vdW-DF2": [-0.65, 0.61, 6.7, 7.7, 8.5], "r²SCAN+rVV10": [-0.86, 0.71, 5.5, 6.8, 7.7], "optB88-vdW": [-0.73, 0.58, 7.0, 8.0, 8.7], "RPBE": [-0.32, 0.84, 4.2, 5.7, 6.8], "bonds_at_the_saddle": "C–F 1.67 Å", "log10_prefactor": 13.1}, {"step": "CF2CCHC(CF2)O* → CFCCHC(CF2)O* + F*", "times": "11/16", "rev-vdW-DF2": [-1.52, 0.41, 8.1, 8.8, 9.3], "r²SCAN+rVV10": [-1.67, 0.45, 7.7, 8.4, 9.0], "optB88-vdW": [-1.62, 0.4, 8.2, 8.9, 9.3], "RPBE": [-1.15, 0.66, 5.4, 6.6, 7.4], "bonds_at_the_saddle": "C–F 1.62 Å", "log10_prefactor": 12.4}, {"step": "CF2C(O)CHC(CF)O* → CC(O)CHC(CF2)O* + F*", "times": "5/16", "rev-vdW-DF2": [-2.23, 0.18, 11.1, 11.3, 11.5], "r²SCAN+rVV10": [-2.35, 0.39, 8.9, 9.5, 9.9], "optB88-vdW": [-2.3, 0.12, 11.8, 11.9, 12.0], "RPBE": [-2.06, 0.28, 10.0, 10.5, 10.8], "bonds_at_the_saddle": "C–F 1.75 Å", "log10_prefactor": 12.9}, {"step": "Cu(vtms)* → Cu* + vtms*", "rev-vdW-DF2": [-0.04, 0.39, 8.2, 8.9, 9.4], "r²SCAN+rVV10": [0.06, 0.54, 6.6, 7.6, 8.3], "optB88-vdW": [-0.13, 0.3, 9.2, 9.8, 10.1], "RPBE": [0.0, 0.48, 7.3, 8.1, 8.7], "bonds_at_the_saddle": "Cu–C 3.09 Å", "log10_prefactor": 12.4}, {"step": "CC(O)CHC(CF2)O* → CCCHC(CF2)O* + O*", "times": "5/16", "rev-vdW-DF2": [-1.09, 0.8, 5.4, 6.9, 7.9], "r²SCAN+rVV10": [-0.86, 1.1, 2.2, 4.3, 5.7], "optB88-vdW": [-1.24, 0.71, 6.3, 7.6, 8.6], "RPBE": [-0.98, 0.67, 6.7, 8.0, 8.9], "bonds_at_the_saddle": "C–O 1.97 Å", "log10_prefactor": 13.9}, {"step": "CFCCHC(CF2)O* → CF2CCHCCF* + O*", "times": "11/16", "rev-vdW-DF2": [-1.23, 0.62, 7.6, 8.7, 9.4], "r²SCAN+rVV10": [-1.2, 0.77, 6.1, 7.4, 8.3], "optB88-vdW": [-1.37, 0.58, 8.1, 9.1, 9.8], "RPBE": [-1.3, 0.67, 7.1, 8.3, 9.1], "bonds_at_the_saddle": "O–C 1.71 Å", "log10_prefactor": 14.2}, {"step": "vtms* → vtms(g)", "rev-vdW-DF2": [0.89, 0.89, 8.9, 10.5, 11.5], "r²SCAN+rVV10": [1.03, 1.03, 7.4, 9.3, 10.5], "optB88-vdW": [0.98, 0.98, 8.0, 9.7, 10.9], "RPBE": [-0.17, 0.0, 13.0, 13.1, 13.1], "log10_prefactor": 18.3}, {"step": "CCCHC(CF2)O* → CCCHC(CF)O* + F*", "times": "5/16", "rev-vdW-DF2": [-1.53, 0.48, 7.6, 8.4, 9.0], "r²SCAN+rVV10": [-1.96, 0.33, 9.3, 9.8, 10.1], "optB88-vdW": [-1.62, 0.47, 7.8, 8.6, 9.1], "RPBE": [-1.38, 0.8, 4.2, 5.6, 6.6], "bonds_at_the_saddle": "C–F 1.73 Å", "log10_prefactor": 12.6}, {"step": "CF2CCHCCF* → CF2CCHCCF(g)", "times": "11/16", "rev-vdW-DF2": [3.83, 3.83, -20.3, -13.3, -8.3], "r²SCAN+rVV10": [4.16, 4.16, -23.9, -16.2, -10.8], "optB88-vdW": [3.96, 3.96, -21.7, -14.4, -9.3], "RPBE": [2.51, 2.51, -6.3, -1.7, 1.5], "log10_prefactor": 20.4}, {"step": "CCCHC(CF)O* → CCCHC(C)O* + F*", "times": "5/16", "rev-vdW-DF2": [-1.94, 5.5, 6.7, 7.6], "r²SCAN+rVV10": [-2.04, 0.83, 4.0, 5.5, 6.5], "optB88-vdW": [-2.03, 0.63, 6.2, 7.3, 8.0], "RPBE": [-2.03, 0.98, 2.5, 4.2, 5.4], "bonds_at_the_saddle": "C–F 1.71 Å", "log10_prefactor": 12.8}, {"step": "CCCHC(C)O* → CCCHCC* + O*", "times": "5/16", "rev-vdW-DF2": [-0.78, 1.23, 0.6, 2.8, 4.3], "r²SCAN+rVV10": [-0.78, 1.2, 0.9, 3.0, 4.6], "optB88-vdW": [-0.88, 1.28, 0.0, 2.3, 3.9], "RPBE": [-0.38, 1.44, -1.7, 0.9, 2.8], "bonds_at_the_saddle": "C–O 1.65 Å", "log10_prefactor": 13.6}, {"step": "Cu* → Cu(s)", "reaction_energy_eV": {"rev-vdW-DF2": 0.0, "r²SCAN+rVV10": 0.02, "optB88-vdW": -0.02, "RPBE": 0.13}}, {"step": "9/14 CuAl2(s) → 1/14 Cu9Al4(s) + Al*", "times": "4/9", "reaction_energy_eV": {"rev-vdW-DF2": 0.14, "r²SCAN+rVV10": 0.04, "optB88-vdW": 0.16, "RPBE": 0.14}}, {"step": "4 Cu(s) + Al* → Cu4Al(s)", "times": "1/4", "reaction_energy_eV": {"rev-vdW-DF2": -0.59, "r²SCAN+rVV10": -0.56, "optB88-vdW": -0.6, "RPBE": -0.64}}, {"step": "9/7 Cu4Al(s) + Al* → 4/7 Cu9Al4(s)", "times": "0.1944", "reaction_energy_eV": {"rev-vdW-DF2": -0.86, "r²SCAN+rVV10": -0.88, "optB88-vdW": -0.8, "RPBE": -0.81}}]}, {"dose": "Al(CH3)3", "sum": "1/7 Cu9Al4(s) + 2 Al(CH3)3(g) + 5/16 CCCHCC* + 63/16 F* + 2 O* → 9/7 CuAl2(s) + 63/16 CH3F(g) + 2 CO(g) + 13/8 CH4(g)", "steps": [{"step": "Al(CH3)3(g) → Al(CH3)3*", "times": "2", "rev-vdW-DF2": [-0.87, 0.0, 5.0, 4.9, 4.9], "r²SCAN+rVV10": [-1.08, 0.0, 5.0, 4.9, 4.9], "optB88-vdW": [-0.9, 0.0, 5.0, 4.9, 4.9], "RPBE": [-0.03, 0.0, 0.4, 0.5, 0.7]}, {"step": "Al(CH3)3* → Al(CH3)2* + CH3*, with no saddle by assumption", "times": "2", "note": "Many starts of Al(CH3)3* fell apart as they relaxed on the learned potential PET-MAD, so the simulation lets it split and rejoin with no saddle, beside any path that has one. DFT didn't test that.", "reaction_energy_eV": {"rev-vdW-DF2": -0.31, "r²SCAN+rVV10": -0.38, "optB88-vdW": -0.32, "RPBE": -0.43}}, {"step": "CCCHCC* → CCHCC* + C*", "times": "5/16", "rev-vdW-DF2": [0.84, 1.74, -5.2, -2.1, 0.2], "r²SCAN+rVV10": [0.95, 1.88, -6.7, -3.2, -0.8], "optB88-vdW": [0.75, 1.63, -4.1, -1.1, 1.0], "RPBE": [0.96, 1.71, -4.9, -1.8, 0.4], "bonds_at_the_saddle": "C–C 2.45 Å", "log10_prefactor": 13.2}, {"step": "Al(CH3)2* → Al(CH3)* + CH3*", "times": "2", "rev-vdW-DF2": [-0.08, 0.5, 6.3, 7.2, 7.9], "r²SCAN+rVV10": [-0.24, 0.32, 8.2, 8.8, 9.2], "optB88-vdW": [0.03, 0.57, 5.5, 6.6, 7.3], "RPBE": [-0.09, 0.63, 5.0, 6.1, 6.9], "bonds_at_the_saddle": "Al–C 2.56 Å", "log10_prefactor": 11.6}, {"step": "CCHCC* → CHCC* + C*", "times": "5/16", "rev-vdW-DF2": [-0.06, 1.02, 3.0, 4.9, 6.2], "r²SCAN+rVV10": [-0.1, 0.96, 3.6, 5.4, 6.6], "optB88-vdW": [-0.1, 0.96, 3.7, 5.4, 6.6], "RPBE": [-0.11, 0.99, 3.3, 5.1, 6.4], "bonds_at_the_saddle": "C–C 2.23 Å", "log10_prefactor": 13.9}, {"step": "CHCC* → CCC* + H*", "times": "5/16", "rev-vdW-DF2": [1.65, -3.1, -0.3, 1.7], "r²SCAN+rVV10": [0.61, 1.69, -3.6, -0.6, 1.4], "optB88-vdW": [0.66, 1.66, -3.2, -0.4, 1.6], "RPBE": [0.7, 1.72, -3.9, -0.9, 1.2], "bonds_at_the_saddle": "C–H 1.69 Å", "log10_prefactor": 14.2}, {"step": "CCC* → C2* + C*", "times": "5/16", "rev-vdW-DF2": [0.56, 1.51, -2.5, 0.2, 2.1], "r²SCAN+rVV10": [0.51, 1.56, -3.1, -0.2, 1.7], "optB88-vdW": [0.51, 1.48, -2.2, 0.5, 2.3], "RPBE": [0.75, 1.55, -3.0, -0.2, 1.8], "bonds_at_the_saddle": "C–C 1.95 Å", "log10_prefactor": 13.5}, {"step": "Al(CH3)* → Al* + CH3*", "times": "3/8", "rev-vdW-DF2": [0.08, 0.76, 3.6, 5.0, 6.0], "r²SCAN+rVV10": [-0.01, 0.9, 2.2, 3.8, 5.0], "optB88-vdW": [0.08, 0.76, 3.7, 5.0, 6.0], "RPBE": [0.22, 0.94, 1.7, 3.4, 4.6], "bonds_at_the_saddle": "Al–C 2.40 Å", "log10_prefactor": 11.7}, {"step": "C2* → 2 C*", "times": "5/16", "rev-vdW-DF2": [0.2, 1.51, -3.0, -0.2, 1.7], "r²SCAN+rVV10": [0.33, 1.71, -5.1, -1.9, 0.2], "optB88-vdW": [0.16, 1.45, -2.4, 0.3, 2.1], "RPBE": [0.11, 1.6, -3.9, -1.0, 1.1], "bonds_at_the_saddle": "C–C 2.15 Å", "log10_prefactor": 13.1}, {"step": "CH3* → CH2* + H*", "times": "7/16", "rev-vdW-DF2": [0.57, 1.35, -0.9, 1.4, 3.0], "r²SCAN+rVV10": [0.5, 1.33, -0.6, 1.6, 3.2], "optB88-vdW": [0.6, 1.42, -1.6, 0.8, 2.5], "RPBE": [0.72, 1.47, -2.1, 0.4, 2.2], "bonds_at_the_saddle": "C–H 1.92 Å", "log10_prefactor": 13.3}, {"step": "CH2* → CH* + H*", "times": "7/16", "rev-vdW-DF2": [0.31, 1.15, 1.8, 3.7, 5.1], "r²SCAN+rVV10": [0.26, 1.09, 2.3, 4.2, 5.5], "optB88-vdW": [0.29, 1.19, 1.3, 3.3, 4.8], "RPBE": [0.43, 1.21, 1.1, 3.1, 4.6], "bonds_at_the_saddle": "C–H 1.76 Å", "log10_prefactor": 13.8}, {"step": "CH3* + F* → CH3F*", "times": "63/16", "rev-vdW-DF2": [2.18, 2.59, -14.3, -9.5, -6.0], "r²SCAN+rVV10": [2.5, 2.84, -17.0, -11.7, -8.0], "optB88-vdW": [2.24, 2.61, -14.6, -9.7, -6.3], "RPBE": [2.04, 2.53, -13.7, -9.0, -5.7], "bonds_at_the_saddle": "C–F 1.87 Å", "log10_prefactor": 13.3}, {"step": "CH3F* → CH3F(g)", "times": "63/16", "rev-vdW-DF2": [0.21, 0.21, 12.2, 12.4, 12.5], "r²SCAN+rVV10": [0.23, 0.23, 12.0, 12.3, 12.4], "optB88-vdW": [0.26, 0.26, 11.7, 12.0, 12.2], "RPBE": [-0.06, 0.0, 13.0, 13.1, 13.1], "log10_prefactor": 14.3}, {"step": "CH* → C* + H*", "times": "7/16", "rev-vdW-DF2": [0.3, 1.31, 0.6, 2.8, 4.4], "r²SCAN+rVV10": [0.26, 1.44, -0.7, 1.8, 3.5], "optB88-vdW": [0.3, 1.31, 0.6, 2.8, 4.4], "RPBE": [0.29, 1.39, -0.2, 2.1, 3.8], "bonds_at_the_saddle": "C–H 1.75 Å", "log10_prefactor": 14.4}, {"step": "Al(CH3)* + H* → Al* + CH4*", "times": "13/8", "rev-vdW-DF2": [-0.06, 1.63, -4.3, -1.4, 0.8], "r²SCAN+rVV10": [0.11, 1.76, -5.7, -2.5, -0.2], "optB88-vdW": [-0.07, 1.69, -5.0, -1.9, 0.3], "RPBE": [-0.14, 1.67, -4.8, -1.7, 0.5], "bonds_at_the_saddle": "Al–C 2.16 Å, C–H 1.52 Å", "log10_prefactor": 12.9}, {"step": "2/19 Cu9Al4(s) + Al* → 9/19 Cu2Al3(s)", "times": "19/14", "reaction_energy_eV": {"rev-vdW-DF2": -0.13, "r²SCAN+rVV10": -0.08, "optB88-vdW": -0.17, "RPBE": -0.12}}, {"step": "Cu2Al3(s) + Al* → 2 CuAl2(s)", "times": "9/14", "reaction_energy_eV": {"rev-vdW-DF2": -0.18, "r²SCAN+rVV10": 0.04, "optB88-vdW": -0.13, "RPBE": -0.19}}, {"step": "CH4* → CH4(g)", "times": "13/8", "rev-vdW-DF2": [0.12, 0.12, 11.3, 11.3, 11.3], "r²SCAN+rVV10": [0.12, 0.12, 11.3, 11.3, 11.3], "optB88-vdW": [0.15, 0.15, 10.9, 11.0, 11.0], "RPBE": [-0.05, 0.0, 13.0, 12.8, 12.5], "log10_prefactor": 12.3}, {"step": "C* + O* → CO*", "times": "2", "rev-vdW-DF2": [1.52, 2.09, -9.1, -5.2, -2.5], "r²SCAN+rVV10": [1.65, 2.23, -10.5, -6.4, -3.5], "optB88-vdW": [1.73, 2.18, -10.1, -6.0, -3.2], "RPBE": [1.18, 1.85, -6.6, -3.2, -0.7], "bonds_at_the_saddle": "C–O 1.94 Å", "log10_prefactor": 13.1}, {"step": "CO* → CO(g)", "times": "2", "rev-vdW-DF2": [0.7, 0.7, 9.4, 10.6, 11.4], "r²SCAN+rVV10": [0.74, 0.74, 8.9, 10.2, 11.1], "optB88-vdW": [0.67, 0.67, 9.7, 10.8, 11.6], "RPBE": [0.06, 0.06, 13.0, 13.1, 13.1], "log10_prefactor": 16.7}]}]}, "competing_reactions": {"fastest_steps_of_each_reactant_and_ligand": {"Cu(hfac)(vtms)*": [{"step": "Cu(hfac)(vtms)* → Cu(vtms)* + hfac*", "values": "as above"}, {"step": "Cu(hfac)(vtms)* → Cu(hfac)* + vtms*", "rev-vdW-DF2": [-0.89, 0.24, 10.6, 11.0, 11.4], "r²SCAN+rVV10": [-1.03, 0.25, 10.4, 10.9, 11.3], "optB88-vdW": [-0.76, 0.25, 10.5, 11.0, 11.3], "RPBE": [-0.45, 0.2, 11.0, 11.4, 11.7], "bonds_at_the_saddle": "Cu–C 2.54 Å", "log10_prefactor": 13.1}, {"step": "Cu(hfac)(vtms)* + H* → Cu(vtms)* + Hhfac*", "note": "Its top isn't a converged saddle, but is held where a learned potential's was.", "rev-vdW-DF2": [-0.34, 0.75, 5.8, 7.2, 8.1], "r²SCAN+rVV10": [-0.51, 1.2, 1.1, 3.3, 4.8], "optB88-vdW": [-0.09, 0.84, 4.9, 6.4, 7.5], "RPBE": [-0.13, 1.02, 3.0, 4.8, 6.1], "log10_prefactor": 13.8}, {"step": "Cu(hfac)(vtms)* → Cu(hfac)(vtms)(g)", "rev-vdW-DF2": [2.15, 2.15, -4.1, -0.2, 2.5], "r²SCAN+rVV10": [2.47, 2.47, -7.5, -3.0, 0.1], "optB88-vdW": [2.48, 2.48, -7.6, -3.1, 0.0], "RPBE": [0.21, 0.21, 13.0, 13.1, 13.1], "log10_prefactor": 18.7}], "Al(CH3)3*": [{"step": "Al(CH3)3* → Al(CH3)2* + CH3*", "rev-vdW-DF2": [-0.31, 0.02, 12.6, 12.6, 12.7], "r²SCAN+rVV10": [-0.38, 0.01, 12.7, 12.7, 12.7], "optB88-vdW": [-0.32, 0.01, 12.7, 12.7, 12.7], "RPBE": [-0.43, 0.01, 12.7, 12.7, 12.7], "bonds_at_the_saddle": "Al–C 2.79 Å", "log10_prefactor": 12.8}, {"step": "Al(CH3)3* → Al(CH3)3(g)", "rev-vdW-DF2": [0.87, 0.87, 8.7, 10.1, 11.1], "r²SCAN+rVV10": [1.08, 1.08, 6.4, 8.3, 9.5], "optB88-vdW": [0.9, 0.9, 8.4, 9.9, 10.9], "RPBE": [0.03, 0.03, 13.0, 13.1, 13.1], "log10_prefactor": 17.8}], "vtms*": [{"step": "vtms* → vtms(g)", "values": "as above"}, {"step": "vtms* → Si(CH3)3* + CH2CH*", "rev-vdW-DF2": [0.06, 1.19, -0.6, 1.6, 3.2], "r²SCAN+rVV10": [-0.11, 1.13, 0.1, 2.2, 3.7], "optB88-vdW": [0.13, 1.31, -1.8, 0.6, 2.3], "RPBE": [0.03, 1.38, -2.5, 0.0, 1.8], "bonds_at_the_saddle": "C–Si 2.52 Å", "log10_prefactor": 12.2}, {"step": "vtms* → Si(CH3)2(CHCH2)* + CH3*", "rev-vdW-DF2": [0.2, 1.44, -2.0, 0.6, 2.5], "r²SCAN+rVV10": [0.04, 1.28, -0.4, 2.0, 3.7], "optB88-vdW": [0.24, 1.55, -3.2, -0.3, 1.7], "RPBE": [0.37, 1.65, -4.2, -1.2, 1.0], "bonds_at_the_saddle": "Si–C 2.48 Å", "log10_prefactor": 13.3}], "hfac*": [{"step": "hfac* → CF2C(O)CHC(CF3)O* + F*", "values": "as above"}, {"step": "hfac* → CF3CCHC(CF3)O* + O*", "values": "as above"}, {"step": "hfac* → CF3C(O)CC(CF3)O* + H*", "rev-vdW-DF2": [0.4, 1.56, -1.8, 0.8, 2.7], "r²SCAN+rVV10": [0.22, 1.52, -1.3, 1.3, 3.1], "optB88-vdW": [0.38, 1.63, -2.5, 0.2, 2.2], "RPBE": [0.41, 1.61, -2.3, 0.4, 2.4], "bonds_at_the_saddle": "C–H 1.63 Å", "log10_prefactor": 14.6}], "CH3*": [{"step": "CH3* → CH2* + H*", "values": "as above"}, {"step": "CH3* → CH3(g)", "rev-vdW-DF2": [2.19, 2.19, -6.5, -2.7, 0.0], "r²SCAN+rVV10": [2.18, 2.18, -6.4, -2.6, 0.1], "optB88-vdW": [2.18, 2.18, -6.4, -2.6, 0.0], "RPBE": [1.79, 1.79, -2.3, 0.8, 2.9], "log10_prefactor": 16.6}]}, "the_precursor_alone": {"about": "One dose and purge of the precursor on the clean face at 400 °C, in rev-vdW-DF2's simulation.", "gases_given_off_less_taken_up_per_nm2": {"Cu(hfac)(vtms)(g)": -1.2, "vtms(g)": 1.2}, "left_on_each_nm2": {"F*": 7.3, "Al*": 4.3, "O*": 2.1, "CCCHCC*": 0.86, "Cu*": 0.63, "CCCHC(C)O*": 0.35}, "one_of_its_routes": "CuAl2(s) + Cu(hfac)(vtms)(g) → 2 CuAl(s) + vtms(g) + CCCHC(C)O* + 6 F* + O*", "steps": [{"step": "Cu(hfac)(vtms)(g) → Cu(hfac)(vtms)*", "values": "as above"}, {"step": "Cu(hfac)(vtms)* → Cu(vtms)* + hfac*", "values": "as above"}, {"step": "hfac* → CF2C(O)CHC(CF3)O* + F*", "values": "as above"}, {"step": "CF2C(O)CHC(CF3)O* → CF3C(O)CHC(CF)O* + F*", "values": "as above"}, {"step": "CF3C(O)CHC(CF)O* → CF2C(O)CHC(CF)O* + F*", "values": "as above"}, {"step": "CF2C(O)CHC(CF)O* → CC(O)CHC(CF2)O* + F*", "values": "as above"}, {"step": "Cu(vtms)* → Cu* + vtms*", "values": "as above"}, {"step": "CC(O)CHC(CF2)O* → CCCHC(CF2)O* + O*", "values": "as above"}, {"step": "vtms* → vtms(g)", "values": "as above"}, {"step": "CCCHC(CF2)O* → CCCHC(CF)O* + F*", "values": "as above"}, {"step": "CCCHC(CF)O* → CCCHC(C)O* + F*", "values": "as above"}, {"step": "Cu* → Cu(s)", "values": "as above"}, {"step": "CuAl2(s) → CuAl(s) + Al*", "reaction_energy_eV": {"rev-vdW-DF2": 0.08, "r²SCAN+rVV10": -0.05, "optB88-vdW": 0.08, "RPBE": 0.08}}, {"step": "Cu(s) + Al* → CuAl(s)", "reaction_energy_eV": {"rev-vdW-DF2": -0.46, "r²SCAN+rVV10": -0.43, "optB88-vdW": -0.48, "RPBE": -0.46}}]}, "by_thermodynamics": {"about": "Each reactant's most favourable overall reaction by itself or with the film, whatever its rate, among the calculated solids and this network's gases, by rev-vdW-DF2's free energy at 300 °C.", "Cu(hfac)(vtms)": {"reaction": "49/3 CuAl2(s) + Cu(hfac)(vtms)(g) → 2/3 Al2O3(s) + 3 Al4C3(s) + 2 AlF3(s) + 52/3 CuAl(s) + SiC(s) + 13/2 H2(g)", "electronic energy, and free energy at 200, 300 and 400 °C with each gas at 1 bar, in eV": {"rev-vdW-DF2": [-26.06, -28.66, -28.89, -29.12], "r²SCAN+rVV10": [-29.19, -31.79, -32.02, -32.25], "optB88-vdW": [-29.01, -31.61, -31.84, -32.07], "RPBE": [-19.35, -21.95, -22.18, -22.41]}, "agreement": "The functionals agree on the sign at 300 °C, where they differ by up to 9.84 eV, or 34% of its mean size."}, "Al(CH3)3": {"reaction": "3 CuAl2(s) + Al(CH3)3(g) → Al4C3(s) + 3 CuAl(s) + 9/2 H2(g)", "electronic energy, and free energy at 200, 300 and 400 °C with each gas at 1 bar, in eV": {"rev-vdW-DF2": [-0.13, -2.18, -2.44, -2.7], "r²SCAN+rVV10": [-0.29, -2.34, -2.6, -2.87], "optB88-vdW": [-0.52, -2.57, -2.83, -3.1], "RPBE": [1.31, -0.74, -1.0, -1.27]}, "agreement": "The functionals agree on the sign at 300 °C, where they differ by up to 1.83 eV, or 83% of its mean size."}}, "decomposition_in_the_gas": {"method": "Single points in Gaussian bases in our DFT code, on PBE0-D3(BJ) structures, for the single steps that a search with the learned potential OrbMol-v2 found likeliest. Saddles have transition-state theory's rates, and bonds that break without one a ceiling, from rejoining at every collision. The rates are for 10 Pa of the vapour in 100 Pa of N2, and are forward ones alone, so less is lost where the products rejoin. Surfaces, chains and routes of several steps aren't counted, and can be far faster. Against 5 measured rates of silanes' and aluminium alkyls' eliminations at high pressure, the rates were off by a mean factor of 18.1 in ωB97M-V, 19.8 in PBE0-D3(BJ) and 86.0 in r²SCAN-D4. As free-energy barriers, in ωB97M-V, 8 differences between them of over 0.2 eV (0.68 on average) were 29% off, and 100% had the right sign. So ωB97M-V missed our pass mark (tenfold, with differences under 50% off and 85% right in sign). No transition metal's rate was checked, nor the slowing at low pressure. These rates aren't in the simulation.", "Cu(hfac)(vtms)": {"fastest_at_400_°C": "Cu(hfac)(vtms) → Cu(hfac) + vtms", "log10 of a ceiling on the calculated channels' forward rate per second at 200, 300 and 400 °C": {"ωB97M-V": [1.1, 4.4, 6.4], "PBE0-D3(BJ)": [-0.4, 3.1, 5.6], "r²SCAN-D4": [-4.1, 0.1, 3.0], "ωB97M(2)": [-2.0, 1.8, 4.5], "CCSD(T)": [-1.2, 2.4, 5.0]}}, "Al(CH3)3": {"fastest_at_400_°C": "Al(CH3)3 → Al(CH3)2 + CH3", "log10 of a ceiling on the calculated channels' forward rate per second at 200, 300 and 400 °C": {"ωB97M-V": [-21.6, -14.8, -9.9], "PBE0-D3(BJ)": [-18.9, -12.6, -8.1], "r²SCAN-D4": [-17.6, -11.4, -7.1], "ωB97M(2)": [-21.1, -14.3, -9.6], "CCSD(T)": [-20.3, -13.7, -9.0]}}}}, "simulated_growth": {"about": "Simulated every 25 °C. Growth is the metal's atoms a nm² in the last cycle, and counts from 0.15. It's unlimited, as in chemical vapour deposition, if it's over 30 or if a dose of the precursor by itself still deposits over a quarter as much after 200 to 1,900 s of it, on the shared steps, which lack any traps or routes that this cycle's add. That deposit may then still be changing, by tenfold or more. What one reactant deposits otherwise is named at about that share, and etching is a net loss of the metal. Such rates assume an endless supply of gas. Self-limited growth needn't be saturated, since the cycle may clear the residues that stop a reactant by itself. A window is where growth is self-limited, the metal's share of the deposit is within 9 at.% of the film's, the precursor doesn't go on depositing with its residues, and no foreign solid is named. One is named only if it's favoured at the end of every dose (in unlimited growth, of the precursor's), among the elements and the incomplete set of compounds, nearly all binary, that were calculated. The face also has to hold over one atom a nm² of each of its foreign elements, even if only in whole ligands, so a solid may be favoured within a window too. Of several, the one that gains most for each of its atoms is named, though another may be more stable. All four functionals put every checked deposition from a halide, a carbonyl or RuO4 too far uphill, by about half of its enthalpy's mean size, so a lack of growth, or etching, may be false even where they agree.", "doubt": "As the precursor lands, a ligand already lets go of much of its hold on the metal, so its binding includes that, and its first barriers aren't those of the whole molecule. Whether a search finds such a form is partly chance, and can make similar precursors' binding differ by over 2 eV. The precursor's carbon has no sink in the model's main runs, so any that stays shuts the face, and limits the growth by assumption. A lack of deposition by the precursor alone, or a window's upper end, is therefore no sign that it's stable. In the other limit, if its carbon can also become graphite with no barrier, which may be too easy, the precursor alone still stops up to 650 °C in rev-vdW-DF2. Other residues, or fragments that don't reach bare C, can still shut the face, so that is no sign of stability either. Near or below the simulated amounts of F*, DFT's layers rebuild the face or react, so their saturation is unsure, and a real face may go on reacting.", "rev-vdW-DF2": {"outcomes": {"50 to 150 °C": "no growth of CuAl2, with solid AlF3 favoured", "175 to 200 °C": "no growth of CuAl2, with solid AlF3 favoured; the co-reactant by itself, from the clean face, goes on depositing its own metal", "225 to 425 °C": "no growth of CuAl2, with solid C favoured; the co-reactant by itself, from the clean face, goes on depositing its own metal", "450 to 650 °C": "the cycles deposit an excess of the co-reactant's metal, with solid C favoured; the co-reactant by itself, from the clean face, goes on depositing its own metal"}, "°C": [100, 150, 200, 250, 300, 350, 400], "Cu in a cycle": [0, 0, 0, 0, 0, 0, 0], "Al in a cycle": [0, 0, 0, 0, 0, 0, 0], "Cu from the precursor alone, with no sink for its carbon": [0, 0, 0, 0, 0, 0, 0], "Cu from the precursor alone, if its residues can form solids, and its carbon graphite, with no barrier": [0, 0, 0, 0, 0, 0, 0], "atoms from Al(CH3)3 alone, in one dose after a long exposure of the clean face": [0, 0.047, 0.86, 10, 70, 340, 1300], "still_changing_in_the_last_cycle": "575 to 650 °C", "C left in broken ligands by its first dose": [8.1, 7.2, 6.5, 6.2, 6.2, 6.1, 6.0], "at_400_°C_where_the_cycles_give_no_growth": {"left_on_each_nm2": {"F*": 7.2, "Al*": 5.4, "O*": 2.3, "CCCHCC*": 1.1}}}, "r²SCAN+rVV10": {"outcomes": {"50 to 125 °C": "no growth of CuAl2, with solid AlF3 favoured", "150 to 250 °C": "no growth of CuAl2, with solid C favoured; the co-reactant by itself, from the clean face, goes on depositing its own metal", "275 °C": "no growth of CuAl2, with solid AlF3 favoured; the co-reactant by itself, from the clean face, goes on depositing its own metal", "300 to 425 °C": "no growth of CuAl2, with solid C favoured; the co-reactant by itself, from the clean face, goes on depositing its own metal", "450 to 650 °C": "the cycles deposit an excess of the co-reactant's metal, with solid C favoured; the co-reactant by itself, from the clean face, goes on depositing its own metal"}, "°C": [100, 150, 200, 250, 300, 350, 400], "Cu in a cycle": [0, 0, 0, 0, 0, 0, 0], "Al in a cycle": [0, 0, 0, 0, 0, 0, 0], "Cu from the precursor alone, with no sink for its carbon": [0, 0, 0, 0, 0, 0, 0], "Cu from the precursor alone, if its residues can form solids, and its carbon graphite, with no barrier": [0, 0, 0, 0, 0, 0, 0], "atoms from Al(CH3)3 alone, in one dose after a long exposure of the clean face": [0.011, 0.52, 10, 110, 760, 3900, 16000], "still_changing_in_the_last_cycle": "450 to 550 and 600 to 650 °C", "C left in broken ligands by its first dose": [9.2, 7.8, 7.2, 7.1, 7.0, 6.5, 6.1], "at_400_°C_where_the_cycles_give_no_growth": {"left_on_each_nm2": {"F*": 7.3, "Al*": 5.0, "O*": 2.1, "CCCHCC*": 0.84}}}, "optB88-vdW": {"outcomes": {"50 to 100 °C": "no growth of CuAl2, with solid AlF3 favoured", "125 to 200 °C": "no growth of CuAl2, with solid C favoured", "225 to 425 °C": "no growth of CuAl2, with solid C favoured; the co-reactant by itself, from the clean face, goes on depositing its own metal", "450 to 625 °C": "the cycles deposit an excess of the co-reactant's metal, with solid C favoured; the co-reactant by itself, from the clean face, goes on depositing its own metal", "650 °C": "the cycles deposit an excess of the co-reactant's metal, off the film's composition, with solid C favoured; the co-reactant by itself, from the clean face, goes on depositing its own metal"}, "°C": [100, 150, 200, 250, 300, 350, 400], "Cu in a cycle": [0, 0, 0, 0, 0, 0, 0], "Al in a cycle": [0, 0, 0, 0, 0, 0, 0], "Cu from the precursor alone, with no sink for its carbon": [0, 0, 0, 0, 0, 0, 0], "Cu from the precursor alone, if its residues can form solids, and its carbon graphite, with no barrier": [0, 0, 0, 0, 0, 0, 0], "atoms from Al(CH3)3 alone, in one dose after a long exposure of the clean face": [0, 0, 0.11, 1.4, 11, 59, 250], "still_changing_in_the_last_cycle": "450 °C", "C left in broken ligands by its first dose": [7.4, 6.5, 6.2, 6.2, 6.2, 6.2, 6.1], "at_400_°C_where_the_cycles_give_no_growth": {"left_on_each_nm2": {"F*": 7.2, "Al*": 5.3, "O*": 2.3, "CCCHCC*": 1.0}}}, "RPBE": {"outcomes": {"50 to 75 °C": "no growth of CuAl2, with solid Al2O3 favoured", "100 to 275 °C": "no growth of CuAl2, with solid C favoured", "300 °C": "no growth of CuAl2, with solid C favoured; the co-reactant by itself, from the clean face, goes on depositing its own metal", "325 to 550 °C": "the cycles deposit an excess of the co-reactant's metal, with solid Al2O3 favoured; the co-reactant by itself, from the clean face, goes on depositing its own metal", "575 to 600 °C": "the cycles deposit an excess of the co-reactant's metal, off the film's composition, with solid Al2O3 favoured; the co-reactant by itself, from the clean face, goes on depositing its own metal", "625 to 650 °C": "the cycles deposit an excess of the co-reactant's metal, off the film's composition; the co-reactant by itself, from the clean face, goes on depositing its own metal"}, "°C": [100, 150, 200, 250, 300, 350, 400], "Cu in a cycle": [0, 0, 0, 0, 0, 0.0074, 0.021], "Al in a cycle": [0, 0, 0, 0.013, 0.3, 3.5, 28], "Cu from the precursor alone, with no sink for its carbon": [0, 0, 0, 0, 0, 0, 0], "Cu from the precursor alone, if its residues can form solids, and its carbon graphite, with no barrier": [0, 0, 0, 0, 0, 0, 0], "atoms from Al(CH3)3 alone, in one dose after a long exposure of the clean face": [0, 0, 0, 0.012, 0.32, 3.7, 30], "still_changing_in_the_last_cycle": "275 and 400 to 500 °C", "C left in broken ligands by its first dose": [2.0, 2.3, 1.6, 1.4, 1.4, 1.5, 1.5], "at_300_°C_where_the_cycles_give_no_growth": {"left_on_each_nm2": {"Al*": 13, "F*": 4.9, "O*": 1.7, "CCCHCC*": 0.3}, "most_limiting_step": "The face is still slowly filling with F and O, of which the doses remove less than they bring."}}, "rev-vdW-DF2, if every adsorbate crowds every other": {"50 to 175 °C": "no growth of CuAl2, with solid AlF3 favoured", "200 to 275 °C": "no growth of CuAl2, with solid C favoured", "300 to 450 °C": "no growth of CuAl2, with solid C favoured; the co-reactant by itself, from the clean face, goes on depositing its own metal", "475 to 550 °C": "the cycles deposit an excess of the co-reactant's metal, with solid C favoured; the co-reactant by itself, from the clean face, goes on depositing its own metal", "575 °C": "the cycles deposit an excess of the co-reactant's metal, with solid Al2O3 favoured; the co-reactant by itself, from the clean face, goes on depositing its own metal", "600 to 650 °C": "the cycles deposit an excess of the co-reactant's metal, off the film's composition, with solid Al2O3 favoured; the co-reactant by itself, from the clean face, goes on depositing its own metal"}}, "one_simulated_cycle": {"about": "Cycle 100 of rev-vdW-DF2's simulation at 400 °C, on each nm². Only the largest amounts are given.", "doses": [{"dose": "Cu(hfac)(vtms)", "gases_given_off_less_taken_up": {}, "left_after_its_purge": {"F*": 7.2, "Al*": 5.4, "O*": 2.3, "CCCHCC*": 1.1, "Cu*": 0.44, "CCCHC(C)O*": 0.098}, "change_in_solids": {}}, {"dose": "Al(CH3)3", "gases_given_off_less_taken_up": {}, "left_after_its_purge": {"F*": 7.2, "Al*": 5.4, "O*": 2.3, "CCCHCC*": 1.1, "Cu*": 0.44, "CCCHC(C)O*": 0.098}, "change_in_solids": {}}]}, "simulated_window_up_to_400_°C": {"rev-vdW-DF2": "none", "r²SCAN+rVV10": "none", "optB88-vdW": "none", "RPBE": "none", "agreement": "No functional has one.", "rev-vdW-DF2, if every adsorbate crowds every other": "none"}}